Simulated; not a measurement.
{"formula": "Cu6As4S9", "space_group": "P1", "property": "point defect", "of": {"defect": "S vacancy", "site": ["S", "1a", 0.2493, 0.4914, 1.0094]}, "method": {"name": "r²SCAN supercell at one k-point, searched from several starting structures in PBEsol, corrected for its size, and set against HSE06's band edges", "program": "VASP 6.6.1, with our DFT code for the band edges and the permittivity, and pydefect 0.10.1 for the correction", "known_error": "Seven anion vacancies' levels were 0.6 eV from measured ones on average; formation energies were 0.5 eV off for Schottky and Frenkel pairs, nearly all in halides, and a like calculation of neutral oxygen vacancies was 0.8 eV off."}, "notes": ["The remaining notes are on the crystal's structure and ground state.", "r²SCAN puts Cu's and Ag's filled d levels too high, so such a compound's gap is typically 0.6 to 1.1 eV too narrow, and can close."], "caution": "Some of these results are doubtful; see the notes after them.", "structure": {"cell": {"a": 9.078, "b": 9.07, "c": 9.829, "alpha": 90.11, "beta": 107.75, "gamma": 109.44}, "sites": [["Cu", "1a", 0, 0, 0], ["Cu", "1a", 0.0441, 0.3502, 0.8063], ["Cu", "1a", 0.1327, 0.0503, 0.3971], ["Cu", "1a", 0.3369, 0.4508, 0.5994], ["Cu", "1a", 0.378, 0.7764, 0.4043], ["Cu", "1a", 0.4468, 0.143, 0.1904], ["Cu", "1a", 0.4979, 0.4978, 0.9969], ["Cu", "1a", 0.5759, 0.1692, 0.6014], ["Cu", "1a", 0.647, 0.5259, 0.3848], ["Cu", "1a", 0.6911, 0.9051, 0.1918], ["Cu", "1a", 0.8043, 0.5962, 0.8066], ["Cu", "1a", 0.8518, 0.9369, 0.6099], ["As", "1a", 0.091, 0.6983, 0.6134], ["As", "1a", 0.1764, 0.3894, 0.2177], ["As", "1a", 0.2558, 0.7536, 0.999], ["As", "1a", 0.2811, 0.0657, 0.7817], ["As", "1a", 0.5095, 0.8319, 0.7843], ["As", "1a", 0.756, 0.2549, 1.0007], ["As", "1a", 0.8713, 0.2854, 0.3738], ["As", "1a", 0.9286, 0.6106, 0.2052], ["S", "1a", 0.054, 0.1022, 0.8004], ["S", "1a", 0.0816, 0.4387, 0.5982], ["S", "1a", 0.1313, 0.7963, 0.3941], ["S", "1a", 0.2015, 0.1509, 0.2019], ["S", "1a", 0.2493, 0.4914, 1.0094], ["S", "1a", 0.3359, 0.1976, 0.6002], ["S", "1a", 0.4014, 0.5328, 0.3963], ["S", "1a", 0.4363, 0.8856, 0.2058], ["S", "1a", 0.4889, 0.2433, 0.9887], ["S", "1a", 0.549, 0.5988, 0.7955], ["S", "1a", 0.5932, 0.9258, 0.5995], ["S", "1a", 0.6343, 0.2735, 0.4048], ["S", "1a", 0.6999, 0.6543, 0.1972], ["S", "1a", 0.7409, 0.9893, 0.9866], ["S", "1a", 0.7831, 0.3352, 0.7942], ["S", "1a", 0.8367, 0.6815, 0.5946], ["S", "1a", 0.8799, 0.0429, 0.4027], ["S", "1a", 0.9964, 0.7473, 0.0107]], "relaxed_in": "r²SCAN", "starting_structure": "a measured one from the Crystallography Open Database"}, "values": {"host_band_gap_eV": 1.11, "stable_charges": [0], "further_charges_may_be_stable": true, "transition_levels": [], "formation_energy_with_fermi_level_at_valence_band_top_eV": {"0": 1.13}, "formation_energy_with_fermi_level_in_mid_gap_eV": 1.13, "growth_for_these_energies": {"favours_the_defect": "most", "chemical_potentials_from_elements_at_0_K_eV": {"S": -0.34}, "in_equilibrium_with": ["the phases into which the crystal would decompose, in its place", "elemental As", "solid As₄S₄ from the Materials Project"]}}, "ground_state": {"method": "r²SCAN", "program": "our DFT code", "energy_above_hull_meV_per_atom": 32, "magnetic_order": "none"}, "notes_on_the_results": {"notes": ["Charges from +2 to 0 were calculated, in a supercell of 76 atoms whose images lie 10.5 Å apart. There, at one mean-value k-point, away from Γ, VASP relaxed eight defect structures with PBEsol, and then, with r²SCAN, the best at each charge that the defect held. A relaxation stops, often at its first step in the second functional, once it is predicted to gain under 4 meV more in the first or 8 meV in the second, and that gain is counted. One that runs out of steps may have up to 50 meV left. The size correction (after Kumagai and Oba) uses a static permittivity of 13.0 to 15.3 by axis, from our DFT code's perturbation theory with r²SCAN. That functional gives this crystal a direct gap of only 0.52 eV, so the permittivity is a rough one, from a coarse k-mesh that avoids the points of high symmetry. Of three sites it is on the one that is lowest at a charge of +2, by 0.32 and 0.43 eV in PBEsol. Its other charges were started only there, and on another site its levels may differ. Of the 18 sites that S has, only three were calculated.", "Aligned by the mean electrostatic potential, HSE06's valence-band top lies 0.54 eV below r²SCAN's, and its conduction-band bottom 0.07 eV above r²SCAN's, whose gap is 0.50 eV with the supercell's settings. Unless it is said below, a deep level stays put while those edges move, so its depth changes by that edge's shift.", "The defect seems to be neutral at every Fermi level, with no level in the gap.", "At a charge of 0, its 2 nearest Cu (at first 2.28 Å away) move about 0.6 Å outwards, and its 2 nearest As (at first 2.36 to 2.43 Å away) move by up to 0.5 Å inwards.", "These energies put the crystal 32 meV per atom above its competing phases of other formulas, so it is taken as level with them, which narrows the chemical potentials' range or fixes them.", "No run was made at a negative charge, since the search stops where PBEsol shows no level of the defect's own for more electrons, so such a state isn't ruled out.", "With the Fermi level at the conduction-band bottom, As on S's site and a distant vacancy of As together cost 2.1 eV less, so there this vacancy may turn into such a pair. A separate search, for the crystal's doping limits, found this defect lower, with a formation energy at the valence-band top of 2.50 eV at a charge of −2, though perhaps on another site. So a stable charge or a level may be missing or wrong here."]}, "run_times": {"this_property": ["Our DFT code, r²SCAN single point (38 atoms, 18 k-points): 11 s on 16 vCPUs (AMD EPYC).", "Our DFT code, HSE06 single point with band energies (38 atoms, 12 k-points, bands at 3 k-points): 6.2 min on 32 vCPUs (AMD EPYC).", "Our DFT code, r²SCAN single point with band energies (38 atoms, 36 k-points, bands at 4 k-points): 49 s on 16 vCPUs (AMD EPYC).", "Our DFT code, r²SCAN DFPT permittivity and Born charges with their ground state (38 atoms, 12 k-points): 25 min on 16 vCPUs (AMD EPYC).", "Our DFT code, r²SCAN DFPT Γ-point phonons with their ground state (38 atoms, 12 k-points): 8.3 min on 16 vCPUs (AMD EPYC).", "pydefect, finite-size charge corrections, 5 runs: 2 s each on 4 vCPUs, summing to 10 s.", "Its runs, timed or not, include those on the perfect crystal, and any on an element, but not those behind its hull of competing phases."]}}